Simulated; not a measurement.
{"formula": "Y3Ag3Ge2Si", "space_group": "P-62m", "property": "Bader charges", "method": {"name": "r²SCAN, with Bader's analysis of the density", "program": "our DFT code", "known_error": "In our tests on over 100 crystals, our DFT code's and VASP's mean charges of an element differed by 0.01 e in the median, and by about 0.3 e at most, in perchlorates, where our DFT code's match a calculation with all the electrons."}, "notes": ["A Bader charge is not an oxidation state: in a salt it's usually smaller, and in an alloy it also counts how the atoms share the space.", "Our own script averages the atoms' charges, and gives any maximum of the density on a bond between two like atoms of a non-metal or metalloid to those atoms.", "Electrons between the atoms, as in an electride, count as an atom's unless the density has a maximum there."], "values": {"mean_charges_e": {"Y": 1.68, "Ag": -0.48, "Ge": -1.41, "Si": -0.78}, "mean_basin_volumes_Å3": {"Y": 15.9, "Ag": 21.1, "Ge": 25.8, "Si": 21.0}}, "structure": {"cell": {"a": 7.115, "c": 4.186}, "sites": [["Y", "3f", 0.4157, 0, 0], ["Ag", "3g", 0.7559, 0, 0.5], ["Ge", "2d", "1/3", "2/3", 0.5], ["Si", "1a", 0, 0, 0]], "relaxed_in": "r²SCAN", "starting_structure": "a calculated one from the Open Quantum Materials Database"}, "ground_state": {"method": "r²SCAN", "program": "our DFT code", "energy_above_hull_meV_per_atom": 0, "magnetic_order": "none"}, "run_times": {"this_property": ["Our DFT code, r²SCAN single point with Bader charges (9 atoms, 588 k-points): 27 s on 4 vCPUs (AMD EPYC)."]}}